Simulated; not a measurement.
{"formula": "Pd5Sb", "space_group": "C2/m", "property": "Mössbauer parameters", "of": {"nucleus": "121Sb"}, "method": {"name": "r²SCAN", "program": "dft", "known_error": "In our tests its isomer shifts missed 16 measured ones by 0.5 mm/s on average, and its quadrupole couplings missed 83 measured ones of various elements, three of them Sb's, by 10% in the median."}, "notes": ["The parameters are for atoms at rest. Velocities are for the γ ray of 37.13 keV. The coupling is eQVzz, for the ground level's tabulated quadrupole moment Q of −543 mb (Stone, IAEA, INDC(NDS)-0833, 2021).", "The isomer shift is against InSb, from the density at the nucleus by a straight line that is fitted to the measured shifts of 16 sites. In our tests that line put InSb itself at +0.47 mm/s, and not at zero. How well it ranks similar crystals hasn't been tested.", "Spin–orbit coupling is left out, which can move the gradients at and beside Sb. In our tests it moved some heavy elements' by next to nothing, and Bi's in Bi₂Se₃ by over half."], "structure": {"cell": {"a": 5.695, "b": 7.846, "c": 8.574, "beta": 94.89}, "sites": [["Pd", "4g", 0, 0.2077, 0], ["Pd", "4i", 0.2562, 0, 0.5088], ["Pd", "4i", 0.3132, 0, 0.8476], ["Pd", "8j", 0.0182, 0.2412, 0.6668], ["Sb", "4i", 0.2399, 0, 0.1965]], "relaxed_in": "r²SCAN", "starting_structure": "a calculated one, made by putting other elements into a structure from the Materials Project or the Crystallography Open Database and relaxing it with the learned potential PET-OMat"}, "values": {"sites": {"Sb": {"isomer_shift_mm_per_s": 1.91, "quadrupole_coupling_mm_per_s": -2.35, "Vzz_1e21_V_per_m2": 5.36, "asymmetry": 0.51, "Vzz_axis": "at 36° to its shortest bond (to Pd)"}}}, "ground_state": {"method": "r²SCAN", "program": "dft", "energy_above_hull_meV_per_atom": 0, "magnetic_order": "none"}, "notes_on_the_results": {"notes": ["By Löwdin's projections, Sb's valence shell holds 1.50 s and 3.17 p electrons, of which the p orbital along the axis of Vzz holds 1.04 electrons, and the two across it 1.07 each on average. These counts move charge from anions to cations, so they compare only between sites with like neighbours, and to about 0.03 electron. In our tests an imbalance of under 0.2 electron followed the gradient poorly. In a few test crystals an s electron was worth about −19 mm/s of shift, and a p electron +1."]}, "run_times": {"this_property": ["r²SCAN single point with electric field gradients, 2 runs (12 atoms): 15 s (486 k-points) and 27 s (1,014 k-points) on 16 vCPUs (AMD EPYC).", "r²SCAN single point (12 atoms, 486 k-points): 24 s on 16 vCPUs (AMD EPYC).", "Together these used 18 vCPU-minutes."]}}